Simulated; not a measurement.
{"formula": "Hf5Ti", "space_group": "P-62m", "property": "relaxed structure and formation energy", "method": {"name": "r²SCAN", "program": "dft", "known_error": "On alloys and other crystals with few anions or none in our tests, it missed measured formation enthalpies by 0.05 eV per atom and volumes by 1.5% on average. Its competing phases and elements may have used any of our builds. Put on one zero, their energies agreed within 0.13 meV per atom in nine of ten, but about one magnetic run in fifty ended in another state."}, "notes": ["A learned potential took the relaxation's first steps, and DFT finished it. No distortion of lower symmetry was looked for, except any that an order of spins or orbitals brings, so the crystal may be unstable against one.", "The values with spin–orbit coupling rest on a further run, with no atom moved. All the others leave it out.", "The hull is built from a list of measured and predicted phases of these elements, in the same method. Most of those were relaxed by a learned potential and then loosely by DFT, which in a few left the potential's cell as it was.", "In our tests the cohesive energies of 22 transition metals missed by 0.4 eV per atom on average, and a compound carries its elements' errors in proportion.", "The states at the Fermi level are averaged over about 0.1 eV.", "A label such as Hf1 counts that element's sites, in the structure's order.", "The formation energy is relative to hcp Hf and ω-Ti (lower in r²SCAN than its usual form).", "Our list of phases has no other structure of this formula, so none was compared."], "values": {"formation_energy_eV_per_atom": 0.021, "energy_above_hull_meV_per_atom": 26, "cohesive_energy_eV_per_atom": 6.06, "band_gap_eV": 0.0, "states_at_fermi_level_per_eV_per_atom": 0.69, "unenhanced_sommerfeld_coefficient_mJ_per_K2_per_mol_of_atoms": 1.63, "density_g_per_cm3": 12.09, "volume_Å3_per_atom": 21.53, "magnetic_order": "none", "formation_energy_with_spin_orbit_eV_per_atom": 0.02, "band_gap_with_spin_orbit_eV": 0.0, "states_at_fermi_level_with_spin_orbit_per_eV_per_atom": 0.7, "dimensions_of_bonding": 3, "is_polar": false, "nearest_neighbours_Å": {"Hf–Ti": 3.06, "Hf–Hf": 3.08}, "neighbours": {"Hf1": "9 Hf (6 at 3.10 and 3 at 3.16 Å) and 3 Ti at 3.16 Å [anticuboctahedron]", "Hf2": "2 Ti at 3.06 Å and 10 Hf (2 at 3.08, 4 at 3.10 and 4 at 3.21 Å) [anticuboctahedron]", "Ti": "12 Hf (6 at 3.06 and 6 at 3.16 Å) [anticuboctahedron]"}, "lowest_mixture_of_other_formulas": [{"formula": "Hf", "share_of_atoms": 0.75}, {"formula": "HfTi2", "space_group": "P6/mmm", "share_of_atoms": 0.25, "formation_energy_eV_per_atom": -0.017, "structure_is_from": "OQMD"}], "energy_above_that_mixture_meV_per_atom": 26}, "structure": {"cell": {"a": 5.476, "c": 4.974}, "sites": [["Hf", "2c", "1/3", "2/3", 0], ["Hf", "3g", 0.3242, 0, 0.5], ["Ti", "1a", 0, 0, 0]], "relaxed_in": "r²SCAN", "before_relaxation": {"source": "a calculated one from the Open Quantum Materials Database", "space_group": "P-62m", "cell": {"a": 5.47, "c": 4.972}, "sites": [["Hf", "2c", "1/3", "2/3", 0], ["Hf", "3g", 0.3241, 0, 0.5], ["Ti", "1a", 0, 0, 0]]}}, "notes_on_the_results": {"notes": ["The relaxed crystal is itself among the listed phases, one from OQMD.", "No lower state came from starting with parallel or opposed spins."]}, "run_times": {"relaxation_and_ground_state": ["The learned potential PET-MAD, first guess at the structure, which DFT may not use (6 atoms): 11 s on 4 vCPUs (Intel Xeon).", "r²SCAN single point, 10 runs: from 8 s (6 atoms, 7×7×7 k-mesh, light settings) to 39 s (12 atoms, 196 k-points, spin-polarised, light settings) on 4 vCPUs (AMD EPYC), summing to 2.6 min.", "r²SCAN single point, 2 runs (12 atoms, spin-polarised, light settings): 22 s (192 k-points) and 27 s (168 k-points) on 16 vCPUs (AMD EPYC).", "r²SCAN relaxation (6 atoms, 392 k-points, 5 steps): 15 s on 4 vCPUs (AMD EPYC).", "r²SCAN single point with band energies (6 atoms, 392 k-points, bands at 147 k-points): 25 s on 4 vCPUs (AMD EPYC).", "r²SCAN single point with density of states (6 atoms, 162 k-points, 1,296-point k-mesh for the density of states): 19 s on 4 vCPUs (AMD EPYC).", "r²SCAN+SOC single point with density of states (6 atoms, 162 k-points, 1,296-point k-mesh for the density of states): 20 s on 16 vCPUs (AMD EPYC).", "Together these used 34 vCPU-minutes."]}}